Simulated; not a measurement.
{"formula": "La2CuO4", "space_group": "I4/mmm", "property": "refractive index and optical absorption", "method": {"name": "r²SCAN by independent particles, moved to HSE06's gap, without excitons, local fields, phonons or spin–orbit coupling", "program": "dft", "known_error": "We have no test on magnets, and in our tests on 54 other crystals with direct gaps over 1.2 eV, it missed the refractive index measured below the gap by 3% on average."}, "notes": ["The onsets share the error of HSE06's gap. In our tests on nine magnetic oxides of copper, HSE06's gap was always wider than the measured one, by 1.4 eV on average.", "The remaining notes are on the crystal's structure and ground state.", "A measured crystal that otherwise matches it is reported with a distortion to a lower symmetry, which the calculated one lacks.", "r²SCAN can choose the wrong magnetic order, or give one to a crystal that really has none."], "caution": "Some of these results are doubtful; see the notes after them.", "structure": {"cell": {"a": 3.778, "c": 13.206}, "sites": [["La", "4e", 0, 0, 0.3613], ["Cu", "2a", 0, 0, 0], ["O", "4c", 0, 0.5, 0], ["O", "4e", 0, 0, 0.1849]], "relaxed_in": "r²SCAN", "starting_structure": "a calculated one from the Materials Project"}, "values": {"refractive_index_at_long_wavelengths": 2.23, "electronic_permittivity": 4.97, "refractive_index_at_589_nm": 2.34, "refractive_index_at_589_nm_by_polarisation": {"across c": 2.44, "along c": 2.13}, "birefringence_at_long_wavelengths": 0.206, "birefringence_at_589_nm": 0.315, "abbe_number": 12, "onset_of_direct_absorption_at_1_per_μm_eV": 3.19, "onset_above_band_gap_eV": 0.42, "onset_of_direct_absorption_at_10_per_μm_eV": 3.31, "direct_absorption_at_589_nm_per_μm": 0, "efficiency_of_an_ideal_solar_cell_0.5_μm_thick_by_direct_absorption_percent": 2.4}, "measured": ["Measured on La2CuO4 (Cmce): electronic permittivity 6 (optical reflectance).", "Measured on La2CuO4 (Cmce): electronic permittivity 5."], "ground_state": {"method": "r²SCAN", "program": "dft", "energy_above_hull_meV_per_atom": 29, "magnetic_order": "antiferromagnetic"}, "notes_on_the_results": {"notes": ["Every transition is moved up by 2.20 eV, which makes the least direct gap 3.18 eV, as in HSE06. The band gap in HSE06 is 2.77 eV, and without phonons nothing is absorbed between the two.", "The transition across r²SCAN's least direct gap is forbidden or nearly so: its Kane energy 2|p|²/m is under 0.01 eV. No transition at that point up to 3.0 eV higher has a mean Kane energy of 1 eV.", "Some polarisation reaches 1 per μm at 3.18 eV, and at 4.22 eV all of them do, a spread of 1.03 eV. By axis, it is first reached at 3.18 eV across c and 4.22 eV along c.", "Up to 10 eV, the mean ε₂, smoothed, has peaks of 6.4 at 3.7 eV, 4.2 at 4.3 eV, 1.3 at 6.3 eV and 5.1 at 8.1 eV.", "Sunlight (AM1.5G) offers 3.3 mA/cm² above the band gap of 2.77 eV, of which a film 500 nm thick on a mirror, with no reflection at its front, absorbs 1.1. With only the radiative loss of a perfect absorber with that gap, a film's efficiency would be 2.4%. That counts only direct absorption. With so indirect a gap a real film also absorbs with a phonon's help, as silicon does, and could be far more efficient. That is as uncertain as the absorption near the edge.", "The shift exceeds the gap that it corrects, so the strength of the absorption near the edge is uncertain. Where that absorption is strong, the index is uncertain too, even at long wavelengths. In a magnet one shift for all transitions is crude, and those within an ion's own shell, which colour many such crystals, are missing. r²SCAN misplaces the f levels of La, so the transitions from or to them are unreliable.", "The order of its spins splits polarisations that the given structure makes alike, so the spread of the onsets is unsure, and the birefringence may owe something to that order.", "The remaining notes are on the crystal's structure and ground state.", "The crystal lies 29 meV per atom above another structure of this formula, one from the Materials Project in space group I4/mmm too but with its atoms arranged differently.", "Without a U, the gap in r²SCAN of a compound with moments on an open d shell can be several times too narrow."]}, "run_times": {"this_property": ["HSE06 single point with band energies (14 atoms, 36 k-points, bands at 6 k-points, spin-polarised): 2.6 min on 16 vCPUs (AMD EPYC).", "r²SCAN single point with independent-particle optics, 2 runs (14 atoms, 200 k-points, spin-polarised): 10 s (1 k-point for the optics, 67 empty bands) and 4.9 min (90 empty bands) on 16 vCPUs (AMD EPYC).", "Together these used 2.0 vCPU-hours."]}}